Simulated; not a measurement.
{"formula": "Na10CaSi12", "space_group": "I-43m", "property": "relaxed structure and formation energy", "method": {"name": "r²SCAN", "program": "dft", "known_error": "On alloys and other crystals with few anions or none in our tests, it missed measured formation enthalpies by 0.05 eV per atom and volumes by 1.5% on average. Its competing phases and elements may have used any of our builds. Put on one zero, their energies agreed within 0.13 meV per atom in nine of ten, but about one magnetic run in fifty ended in another state."}, "notes": ["A learned potential took the relaxation's first steps, and DFT finished it. No distortion of lower symmetry was looked for, except any that an order of spins or orbitals brings, so the crystal may be unstable against one.", "The hull is built from a list of measured and predicted phases of these elements, in the same method. Most of those were relaxed by a learned potential and then loosely by DFT, which in a few left the potential's cell as it was.", "A label such as Na1 counts that element's sites, in the structure's order.", "The formation energy is relative to bcc Na, fcc Ca and diamond Si.", "Our list of phases has no other structure of this formula, so none was compared.", "The gap in r²SCAN is typically 20 to 30% too narrow, by our tests."], "structure": {"cell": {"a": 10.14}, "sites": [["Na", "8c", 0.2007, 0.2007, 0.2007], ["Na", "12d", 0.25, 0.5, 0], ["Ca", "2a", 0, 0, 0], ["Si", "24g", 0.0851, 0.0851, 0.7396]], "relaxed_in": "r²SCAN", "before_relaxation": {"source": "a guess, made by putting other elements into another crystal's structure, and relaxing or resizing it with learned potentials", "space_group": "I-43m", "cell": {"a": 10.125}, "sites": [["Na", "8c", 0.1995, 0.1995, 0.1995], ["Na", "12d", 0.25, 0.5, 0], ["Ca", "2a", 0, 0, 0], ["Si", "24g", 0.0869, 0.0869, 0.7393]]}}, "values": {"formation_energy_eV_per_atom": -0.104, "energy_above_hull_meV_per_atom": 12, "cohesive_energy_eV_per_atom": 3.1, "band_gap_eV": 1.17, "gap_is_direct": false, "least_direct_gap_eV": 1.26, "density_g_per_cm3": 1.93, "volume_Å3_per_atom": 22.67, "magnetic_order": "none", "dimensions_of_bonding": 3, "is_polar": false, "nearest_neighbours_Å": {"Si–Si": 2.44, "Ca–Si": 2.91, "Na–Si": 3.07}, "neighbours": {"Na1": "9 Si (3 at 3.10 and 6 at 3.18 Å), 1 Ca at 3.53 Å and 6 Na at 3.69 Å", "Na2": "4 Si at 3.07 Å and 8 Na (4 at 3.59 and 4 at 3.69 Å)", "Ca": "12 Si at 2.91 Å and 4 Na at 3.53 Å", "Si": "3 Si (1 at 2.44 and 2 at 2.51 Å), 1 Ca at 2.91 Å and 5 Na (2 at 3.07, 1 at 3.10 and 2 at 3.18 Å)"}, "lowest_mixture_of_other_formulas": [{"formula": "NaSi", "space_group": "C2/c", "share_of_atoms": 0.87, "formation_energy_eV_per_atom": -0.069, "structure_is_from": "the Materials Project"}, {"formula": "CaSi2", "space_group": "R-3m", "share_of_atoms": 0.13, "formation_energy_eV_per_atom": -0.431, "structure_is_from": "the Materials Project"}], "energy_above_that_mixture_meV_per_atom": 12}, "notes_on_the_results": {"notes": ["The relaxed crystal is itself among the listed phases, one built by analogy with a form of Na₁₀CaSn₁₂.", "No moments survive from a start with parallel spins.", "The band gap is indirect, from a point near k = (0.13, 0, 0) to N. The least direct gap lies at N. Here k is in the reciprocal axes of the conventional cell."]}, "run_times": {"relaxation_and_ground_state": ["The learned potential PET-MAD, first guess at the structure, which DFT may not use (23 atoms): 13 s on 4 vCPUs (AMD EPYC).", "r²SCAN single point, 2 runs (23 atoms): 24 s (5×5×5 k-mesh) and 30 s (3×3×3 k-mesh, spin-polarised) on 4 vCPUs (Intel Xeon).", "r²SCAN relaxation (23 atoms, 3×3×3 k-mesh, 5 steps): 23 s on 4 vCPUs (Intel Xeon).", "r²SCAN single point with band energies, 2 runs (23 atoms, 3×3×3 k-mesh): 7 s (bands at 22 k-points) and 10 s (bands at 18 k-points) on 16 vCPUs.", "Together these used 11 vCPU-minutes."]}}